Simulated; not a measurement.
{"formula": "Rh4AuIn5", "space_group": "P4/mmm", "property": "Bader charges", "method": {"name": "r²SCAN, with Bader's analysis of the density", "program": "our DFT code", "known_error": "In our tests on over 100 crystals, our DFT code's and VASP's mean charges of an element differed by 0.01 e in the median, and by about 0.3 e at most, in perchlorates, where our DFT code's match a calculation with all the electrons."}, "notes": ["A Bader charge is not an oxidation state: in a salt it's usually smaller, and in an alloy it also counts how the atoms share the space.", "Our own script averages the atoms' charges, and gives any maximum of the density on a bond between two like atoms of a non-metal or metalloid to those atoms.", "Electrons between the atoms, as in an electride, count as an atom's unless the density has a maximum there.", "The values leave out spin–orbit coupling."], "structure": {"cell": {"a": 3.154, "c": 17.194}, "sites": [["Rh", "2g", 0, 0, 0.2108], ["Rh", "2g", 0, 0, 0.4043], ["Au", "1a", 0, 0, 0], ["In", "1d", 0.5, 0.5, 0.5], ["In", "2h", 0.5, 0.5, 0.1144], ["In", "2h", 0.5, 0.5, 0.3075]], "relaxed_in": "r²SCAN", "starting_structure": "a calculated one from the Alexandria database"}, "values": {"mean_charges_e": {"Rh": -0.7, "Au": -0.71, "In": 0.7}, "mean_basin_volumes_Å3": {"Rh": 18.1, "Au": 22.0, "In": 15.3}}, "ground_state": {"method": "r²SCAN", "program": "our DFT code", "energy_above_hull_meV_per_atom": 39, "magnetic_order": "none"}, "run_times": {"this_property": ["Our DFT code, r²SCAN single point with Bader charges (10 atoms, 484 k-points): 25 s on 4 vCPUs (AMD EPYC)."]}}